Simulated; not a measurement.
{"formula": "Zr2VNi4As4", "space_group": "Pm", "property": "magnetic moments under pressure", "method": {"name": "r²SCAN, from cells of slightly less and more volume with the shape and atoms relaxed, at 0 K", "program": "dft", "known_error": "In our tests of r²SCAN on three strongly magnetic metals, the net moment's fall with pressure was within 12% of the measured one in two of them, but three times too small in YFe₂, and in 29 crystals whose d ln m/d ln V was 1 or more, another meta-GGA found no magnetic order in half, and typically differed by a factor of two in the rest."}, "notes": ["The remaining notes are on the crystal's structure and ground state.", "r²SCAN can give a metal moments that are too large, or that the real one lacks, and can choose the wrong order."], "caution": "The crystal's structure or ground state is in some doubt; see the notes after the results.", "values": {"log_moment_slope_with_log_volume": 3.57, "hydrostatic_bulk_modulus_GPa": 138}, "structure": {"cell": {"a": 6.216, "b": 3.788, "c": 7.158, "beta": 90.2}, "sites": [["Zr", "1a", 0, 0, 0], ["Zr", "1b", 0.0624, 0.5, 0.6184], ["V", "1a", 0.5107, 0, 0.1277], ["Ni", "1a", 0.386, 0, 0.7461], ["Ni", "1a", 0.9035, 0, 0.3678], ["Ni", "1b", 0.1682, 0.5, 0.2499], ["Ni", "1b", 0.6811, 0.5, 0.8721], ["As", "1a", 0.3018, 0, 0.4202], ["As", "1a", 0.7533, 0, 0.6771], ["As", "1b", 0.3094, 0.5, 0.939], ["As", "1b", 0.7665, 0.5, 0.2081]], "relaxed_in": "r²SCAN", "starting_structure": "a calculated one from the Open Quantum Materials Database"}, "ground_state": {"method": "r²SCAN", "program": "dft", "energy_above_hull_meV_per_atom": 34, "magnetic_order": "ferromagnetic", "kind_of_order_is_decided_in_this_method": false}, "notes_on_the_results": {"notes": ["With 2% less and more volume (steps of 0.02 in ln V), and the shape and atoms relaxed, in the same magnetic order, the pressure changes by +2.89 and −2.62 GPa, which is a bulk modulus of 138 GPa. Each 1% of volume changes a by 0.39%, b by 0.34% and c by 0.27%, and the angles too.", "The integral of the spin density's size, which is 0.24 μB per atom, changes by −7.20% when squeezed and by +7.06% when stretched, so d ln m/d ln V is 3.57. The net moment changes by −0.039 and +0.035 μB per formula unit.", "The remaining notes are on the crystal's structure and ground state.", "The magnetic order is undecided, since the lowest states are too close to rank with confidence."]}, "run_times": {"this_property": ["r²SCAN relaxation in a fixed cell, 7 runs (11 atoms, 512 k-points, spin-polarised): from 60 s (2 steps) to 2.8 min (4 steps) on 16 vCPUs (Intel Xeon), summing to 14 min."]}}